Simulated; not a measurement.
{"formula": "Ti4AuInN2", "space_group": "P-6m2", "property": "phonon-limited electrical resistivity", "method": {"name": "Harmonic phonons and their coupling to the electrons by linear response in r²SCAN, without spin–orbit coupling, and then the Boltzmann equation, whose result our own script scales to the converged plasma energy", "program": "dft", "known_error": "In our tests it gave 0.35 to 1.6 times the measured resistivities of 37 compounds, and typically 0.85 times."}, "notes": ["The mesh of phonons stands for a supercell 12 Å wide. The electrons' smearing of 0.4 eV, with which the phonons were calculated, can hide a weak charge-density wave. For the sums over the Fermi surface, the phonons and their coupling were interpolated onto a much denser mesh.", "The resistivity that is given without an axis is the inverse of the conductivity's mean over directions, the mean free path is a mean too, and the plasma energy a root mean square.", "The wire is a square one along the best of three directions at right angles, whose walls scatter every electron diffusely. Wires in other directions may differ: in our two tests on cubic metals, they gave up to 7% more in NiAl, and about twice as much in ReO₃.", "Spin fluctuations are left out, and if they are strong here they would add to the resistivity. Spin–orbit coupling is left out, which may matter with Au.", "In our tests on 20 superconductors, λ in r²SCAN was typically 1.5 times the value inferred from experiment."], "caution": "Some of these results are doubtful; see the notes after them.", "values": {"resistivity_300K_microohm_cm": 38, "resistivity_by_axis_300K_microohm_cm": {"a": 32, "c": 65}, "resistivity_rise_300K_percent_per_K": 0.41, "resistivity_77K_microohm_cm": 4.5, "resistivity_of_8nm_wire_along_best_of_three_axes_300K_microohm_cm": 43, "current_weighted_mean_free_path_300K_nm": 5.1, "drude_lifetime_300K_fs": 12, "electronic_thermal_conductivity_by_wiedemann_franz_300K_W_per_m_K": 19, "plasma_energy_eV": 3.3, "plasma_energy_by_axis_eV": {"a": 3.6, "c": 2.5}, "root_mean_square_fermi_speed_1e6_m_per_s": 0.33, "states_of_both_spins_at_fermi_level_per_eV_per_atom": 0.53, "electron_phonon_coupling_lambda": 0.38, "transport_electron_phonon_coupling": 0.39, "phonon_energy_below_which_half_of_the_transport_coupling_lies_meV": 29, "phonon_energy_below_which_half_of_the_resistivity_at_77K_lies_meV": 10}, "structure": {"cell": {"a": 3.057, "c": 13.673}, "sites": [["Ti", "2g", 0, 0, 0.3251], ["Ti", "2h", "1/3", "2/3", 0.1627], ["Au", "1a", 0, 0, 0], ["In", "1d", "1/3", "2/3", 0.5], ["N", "2i", "2/3", "1/3", 0.244]], "relaxed_in": "r²SCAN", "starting_structure": "a calculated one from the Open Quantum Materials Database"}, "ground_state": {"method": "r²SCAN", "program": "dft", "energy_above_hull_meV_per_atom": 18, "magnetic_order": "none"}, "notes_on_the_results": {"notes": ["In μΩ cm, the resistivity is 1207 times the transport coupling, λ_tr, over the square of the plasma energy in eV, times 0.88 for how fully 300 K excites the phonons, and times 1.00 for the rest: the current favours the states that scatter least, and the bands change within kT of the Fermi level. The rise with temperature and the value at 77 K are by Ziman's formula, which at 77 K lay 10 to 80% above the full Boltzmann equation in our tests.", "The mean free path isn't scaled to the converged plasma energy, and its convergence with the mesh for the Fermi surface wasn't checked. With an eighth of the points on the mesh for the Fermi surface, the resistivity comes out within 1%, and the wire's differs by under 1%. The full mesh's density of states is within 3% of the converged one. The phonons' own mesh wasn't refined. At q = (0, 0, 0.5) and q = (0.5, 0, 0.5) in the reciprocal axes of the cell that is given, where a distortion would double the primitive cell, the phonons are merely interpolated, so an instability there could be missed."]}, "run_times": {"this_property": ["r²SCAN single point, 2 runs (8 atoms): 7 s (128 k-points) and 21 s (1,024 k-points) on 4 vCPUs (Intel Xeon).", "r²SCAN relaxation (8 atoms, 432 k-points, 3 steps): 17 s on 4 vCPUs (Intel Xeon).", "r²SCAN DFPT electron–phonon coupling with its ground state, Boltzmann resistivity and Eliashberg equations (8 atoms, 432 k-points, 16-point q-mesh, 8,192-point fine k- and q-mesh): 14 min on 60 vCPUs (Intel Xeon).", "Together these used 14 vCPU-hours."]}}